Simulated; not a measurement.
{"formula": "C4H4Mn3O10P2", "space_group": "P-1", "property": "band gap and magnetic moments under pressure", "method": {"name": "r²SCAN+U+rVV10 (U = 1.7 eV on Mn), from cells of slightly less and more volume with the shape and atoms relaxed, at 0 K", "program": "dft", "known_error": "In our tests of r²SCAN on nine mostly stiff crystals without moments, the gap's dE/d ln V was on average 1.0 eV from the measured one and its dE/dP 7 meV per GPa, though a soft crystal's error per GPa can be many times that, and those tests say nothing of a magnet's slopes."}, "notes": ["The remaining notes are on the crystal's structure and ground state.", "In our tests on oxides of divalent Mn or Ni, the gap in r²SCAN with a U was mostly too narrow, by up to 1.8 eV.", "r²SCAN+U+rVV10 can choose the wrong magnetic order, or give one to a crystal that really has none."], "caution": "Some of these results are doubtful; see the notes after them.", "structure": {"cell": {"a": 6.399, "b": 8.325, "c": 9.975, "alpha": 106.95, "beta": 96.44, "gamma": 101.45}, "sites": [["Mn", "2i", 0.0979, 0.3225, 0.4499], ["Mn", "2i", 0.1941, 0.9425, 0.8783], ["Mn", "2i", 0.3901, 0.1179, 0.6168], ["H", "2i", 0.0335, 0.3175, 0.9278], ["H", "2i", 0.1015, 0.5825, 0.1803], ["H", "2i", 0.4371, 0.6349, 0.847], ["H", "2i", 0.4652, 0.5035, 0.292], ["C", "2i", 0.1053, 0.7015, 0.154], ["C", "2i", 0.2309, 0.2743, 0.1665], ["C", "2i", 0.3185, 0.7577, 0.108], ["C", "2i", 0.4609, 0.3695, 0.2336], ["P", "2i", 0.0742, 0.8584, 0.3153], ["P", "2i", 0.4237, 0.7183, 0.6363], ["O", "2i", 0.0157, 0.0134, 0.2825], ["O", "2i", 0.0806, 0.3167, 0.2332], ["O", "2i", 0.1117, 0.2296, 0.6252], ["O", "2i", 0.1831, 0.1551, 0.0492], ["O", "2i", 0.202, 0.5955, 0.5612], ["O", "2i", 0.2872, 0.907, 0.4211], ["O", "2i", 0.3257, 0.827, 0.0119], ["O", "2i", 0.3926, 0.897, 0.7164], ["O", "2i", 0.4199, 0.2775, 0.4685], ["O", "2i", 0.4862, 0.7335, 0.1714]], "relaxed_in": "r²SCAN+U+rVV10 (U = 1.7 eV on Mn)", "starting_structure": "a measured one from the Crystallography Open Database"}, "values": {"gap_slope_with_pressure_meV_per_GPa": null, "gap_slope_with_log_volume_eV": null, "least_direct_gap_slope_with_log_volume_eV": 2.71, "log_moment_slope_with_log_volume": 0.03, "hydrostatic_bulk_modulus_GPa": 43.2}, "ground_state": {"method": "r²SCAN+U+rVV10", "program": "dft", "energy_above_hull_meV_per_atom": 130, "band_gap_eV": 3.67, "magnetic_order": "ferrimagnetic", "kind_of_order_is_decided_in_this_method": false}, "notes_on_the_results": {"notes": ["With 2% less and more volume (steps of 0.02 in ln V), and the shape and atoms relaxed, in the same magnetic order, the pressure changes by +0.97 and −0.76 GPa, which is a bulk modulus of 43.2 GPa. Each 1% of volume changes a by 0.08%, b by 0.68% and c by 0.10%, and the angles too.", "The r²SCAN+U+rVV10 gap changes by −55 meV when squeezed and by +71 meV when stretched. Those make no single slope. The squeezed side alone gives a dE/d ln V of 2.77 eV and the stretched side 3.56, and neither counts as a result.", "The least direct gap changes by −60 meV when squeezed and by +48 meV when stretched, so its dE/d ln V is 2.71 eV and its dE/dP is −62.7 meV per GPa.", "The integral of the spin density's size, which is 0.64 μB per atom, changes by −0.06% when squeezed and by +0.05% when stretched, so d ln m/d ln V is 0.03. The net moment doesn't change.", "The remaining notes are on the crystal's structure and ground state.", "The magnetic order is undecided, since the lowest states are too close to rank with confidence.", "The gap depends on the order: in r²SCAN+U+rVV10 and on the same k-points, another state, with opposed spins and no net moment, has a gap that is 0.18 eV wider."]}, "run_times": {"this_property": ["r²SCAN+U+rVV10 relaxation in a fixed cell, 11 runs (46 atoms, 96 k-points, spin-polarised): from 1.9 min (4 steps) to 7.0 min (9 steps) on 16 vCPUs (AMD EPYC), summing to 35 min.", "r²SCAN+U+rVV10 single point with band energies, 3 runs (46 atoms, 96 k-points, bands at 80 k-points, spin-polarised): 84 to 96 s each on 16 vCPUs (AMD EPYC), summing to 4.6 min.", "Together these used 11 vCPU-hours."]}}